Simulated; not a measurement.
{"formula": "Cd2ZnSe3", "space_group": "Imm2", "property": "point defect", "of": {"defect": "interstitial Se"}, "method": {"name": "HSE06 supercell at one k-point, with the atoms held where r²SCAN+rVV10 left them after a search in PBEsol, and corrected for its size", "program": "VASP 6.6.1, with our DFT code for the band gap and the permittivities, and pydefect 0.10.1 for the correction", "known_error": "This sort of defect wasn't checked systematically, but donors' levels deeper than 0.1 eV were 0.3 eV from measured ones on average, and anion vacancies' 0.5 eV."}, "notes": ["Charges from +2 to −2 were calculated, in a supercell of 48 atoms whose images lie 10.3 Å apart. There, at one mean-value k-point, away from Γ, VASP relaxed 18 defect structures with PBEsol, and then, with r²SCAN+rVV10, the best at each charge that the defect held. A relaxation stops, often at its first step in the second functional, once it is predicted to gain under 4 meV more in the first or 8 meV in the second, and that gain is counted. One that runs out of steps may have up to 50 meV left. The size correction (after Kumagai and Oba) uses a static permittivity of 9.7 to 9.9 by axis.", "Each charge's spin was chosen at a k-point that splits degenerate levels, and in PBEsol unless another came close there, so a higher one may be the true one. Only its likeliest places were calculated, so a lower one may have been missed. Only the nearest neighbours are listed, so longer bonds may be left out.", "The remaining notes are on the crystal's structure and ground state.", "The gap in r²SCAN+rVV10 is typically 20 to 30% too narrow, by our tests."], "caution": "Some of these results are doubtful; see the notes after them.", "values": {"host_band_gap_eV": 1.71, "stable_charges": [2, 1, 0], "transition_levels": [{"charges": "+2/+1", "above_valence_band_eV": 0.21, "below_conduction_band_eV": 1.5}, {"charges": "+1/0", "above_valence_band_eV": 0.27, "below_conduction_band_eV": 1.44}]}, "structure": {"cell": {"a": 4.179, "b": 12.61, "c": 5.976}, "sites": [["Cd", "4d", 0, 0.3367, 0], ["Zn", "2a", 0, 0, 0.0014], ["Se", "2b", 0, 0.5, 0.7237], ["Se", "4d", 0, 0.1586, 0.7676]], "relaxed_in": "r²SCAN+rVV10", "starting_structure": "a calculated one from the Alexandria database"}, "ground_state": {"method": "r²SCAN+rVV10", "program": "our DFT code", "energy_above_hull_meV_per_atom": 8, "magnetic_order": "none"}, "notes_on_the_results": {"notes": ["VASP then ran HSE06 on three of the defect's structures and on the perfect cell, with the atoms held. Those are the states that were stable in r²SCAN or might become so, and the hybrid hasn't tested any other charge. The valence-band top is the perfect cell's highest level, moved by r²SCAN's step from its k-point to the true top, and the gap of 1.7 eV is HSE06's by our DFT code.", "As the Fermi level rises through the gap, the defect's charge goes from +2 to +1, then 0. (+2/+1) lies 0.21 eV above the valence-band top and 1.50 eV below the conduction-band bottom. (+1/0) lies 0.27 eV above the valence-band top and 1.44 eV below the conduction-band bottom. No negative state was found to be stable in the gap.", "Counting from the valence-band top, the study from r²SCAN+rVV10's energies, in the same gap, has (+2/+1) at 0.07 eV; (+1/0) at 0.25 eV.", "At a charge of 0, it has 1 Zn at 2.38 Å, 1 Se at 2.39 Å and 2 Cd at 2.85 Å, and one Se atom has moved 1.3 Å away from it. At a charge of +1, with one unpaired electron and 66% of the atoms' spin on two Se, it has 1 Se at 2.34 Å and 1 Zn at 2.42 Å, and one Se atom has moved 1.0 Å away from it. At a charge of +2, it has 2 Se at 2.40 Å and 1 Zn at 2.43 Å, and one Zn atom has moved 1.2 Å away from it.", "That near the valence-band top, and at so high a charge, (+2/+1) may not lie in the gap at all, given the error of the correction for the cell's size.", "The charge +1 is stable by only 0.03 eV, which is within this method's error, so it may not be stable at all."]}, "run_times": {"this_property": ["Our DFT code, r²SCAN single point, 2 runs (6 atoms): 7 s (64 k-points) and 7 s (243 k-points) on 4 vCPUs.", "Our DFT code, r²SCAN single point with band energies (6 atoms, 64 k-points, bands at 78 k-points): 6 s on 16 vCPUs (AMD EPYC).", "Our DFT code, r²SCAN single point with band energies, 2 runs (6 atoms, bands at 4 k-points): 8 s (64 k-points) and 11 s (135 k-points) on 4 vCPUs.", "Our DFT code, HSE06 single point (6 atoms, 135 k-points): 52 s on 16 vCPUs (AMD EPYC).", "Our DFT code, r²SCAN DFPT Γ-point phonons, permittivity and Born charges with their ground state (6 atoms, 144 k-points, 576-point k-mesh for the density and further k-points of its own for the field's response): 87 s on 16 vCPUs (AMD EPYC).", "pydefect, finite-size charge corrections, 20 runs: 2 to 4 s each on 4 vCPUs, summing to 53 s.", "Its runs, timed or not, include those on the perfect crystal, and the semilocal search for the defect's structures."]}}